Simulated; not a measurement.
{"formula": "Sr2PtZn2", "space_group": "C2/m", "property": "relaxed structure and formation energy", "method": {"name": "r²SCAN", "program": "our DFT code", "known_error": "On alloys and other crystals with few anions or none in our tests, it missed measured formation enthalpies by 0.05 eV per atom and volumes by 1.5% on average. Its competing phases and elements may have used any of our builds. Put on one zero, their energies agreed within 0.13 meV per atom in nine of ten, but about one magnetic run in fifty ended in another state."}, "notes": ["A learned potential took the relaxation's first steps, and DFT finished it. No distortion of lower symmetry was looked for, except any that an order of spins or orbitals brings, so the crystal may be unstable against one.", "The values with spin–orbit coupling rest on a further run, with no atom moved. All the others leave it out. In our tests on six compounds, our DFT code and VASP differed by 0.01 eV per atom on average in the coupling's effect on the formation energy.", "The hull is built from a list of measured and predicted phases of these elements, in the same method. Most of those were relaxed by a learned potential and then loosely by DFT, which in a few left the potential's cell as it was.", "In our tests the cohesive energies of 22 transition metals missed by 0.4 eV per atom on average, and a compound carries its elements' errors in proportion.", "The states at the Fermi level are averaged over about 0.1 eV.", "A label such as Sr1 counts that element's sites, in the structure's order.", "The formation energy is relative to fcc Sr (ferromagnetic in r²SCAN, unlike the real metal; the moments lower that metal by about 8 meV per Sr atom), fcc Pt and hcp Zn.", "Our list of phases has no other structure of this formula, so none was compared."], "structure": {"cell": {"a": 11.396, "b": 4.412, "c": 11.361, "beta": 115.13}, "sites": [["Sr", "4i", -0.0002, 0, 0.1609], ["Sr", "4i", 0.1972, 0, 0.6228], ["Pt", "4i", 0.2939, 0, 0.1688], ["Zn", "4i", 0.3125, 0, 0.945], ["Zn", "4i", 0.4965, 0, 0.6152]], "relaxed_in": "r²SCAN", "before_relaxation": {"source": "a calculated one from the Alexandria database", "space_group": "C2/m", "cell": {"a": 11.451, "b": 4.403, "c": 11.493, "beta": 114.64}, "sites": [["Sr", "4i", 0.0006, 0, 0.1618], ["Sr", "4i", 0.1962, 0, 0.6224], ["Pt", "4i", 0.296, 0, 0.1717], ["Zn", "4i", 0.3163, 0, 0.946], ["Zn", "4i", 0.4914, 0, 0.6142]]}}, "values": {"formation_energy_eV_per_atom": -0.554, "energy_above_hull_meV_per_atom": 11, "cohesive_energy_eV_per_atom": 3.0, "band_gap_eV": 0.0, "states_at_fermi_level_per_eV_per_atom": 0.6, "unenhanced_sommerfeld_coefficient_mJ_per_K2_per_mol_of_atoms": 1.41, "density_g_per_cm3": 6.44, "volume_Å3_per_atom": 25.86, "magnetic_order": "none", "formation_energy_with_spin_orbit_eV_per_atom": -0.538, "band_gap_with_spin_orbit_eV": 0.0, "states_at_fermi_level_with_spin_orbit_per_eV_per_atom": 0.6, "dimensions_of_bonding": 3, "is_polar": false, "nearest_neighbours_Å": {"Pt–Zn": 2.58, "Sr–Zn": 3.15}, "neighbours": {"Sr1": "7 Zn at 3.24 to 3.62 Å, 3 Pt (2 at 3.25 and 1 at 3.31 Å) and 4 Sr (1 at 3.66, 2 at 3.95 and 1 at 3.97 Å) [1 more Pt at 3.82 Å]", "Sr2": "6 Zn at 3.15 to 3.46 Å, 2 Pt at 3.21 Å and 3 Sr (2 at 3.95 and 1 at 3.97 Å)", "Pt": "4 Zn (2 at 2.58, 1 at 2.60 and 1 at 2.64 Å) and 5 Sr (2 at 3.21, 2 at 3.25 and 1 at 3.31 Å)", "Zn1": "3 Pt (2 at 2.58 and 1 at 2.64 Å), 2 Zn at 3.16 Å and 6 Sr (1 at 3.24, 3 at 3.32 and 2 at 3.62 Å)", "Zn2": "1 Pt at 2.60 Å, 1 Zn at 2.65 Å (Pt–Zn–Zn 122°) and 7 Sr at 3.15 to 3.46 Å"}, "lowest_mixture_of_other_formulas": [{"formula": "Sr2PtZn", "space_group": "P2_1/m", "share_of_atoms": 0.64, "formation_energy_eV_per_atom": -0.639, "structure_is_by_analogy": true}, {"formula": "SrZn5", "space_group": "Pnma", "share_of_atoms": 0.24, "formation_energy_eV_per_atom": -0.26, "structure_is_from": "the Materials Project"}, {"formula": "SrPtZn", "space_group": "P6_3/mmc", "share_of_atoms": 0.12, "formation_energy_eV_per_atom": -0.778, "structure_is_from": "Alexandria"}], "energy_above_that_mixture_meV_per_atom": 11}, "notes_on_the_results": {"notes": ["The relaxed crystal is itself among the listed phases, one from Alexandria.", "No lower state came from starting with parallel spins. The first, coarse run had moments, which died in the relaxation."]}, "run_times": {"relaxation_and_ground_state": ["The learned potential PET-MAD, first guess at the structure, which DFT may not use (10 atoms): 16 s on 4 vCPUs (AMD EPYC).", "Our DFT code, r²SCAN single point, 2 runs (10 atoms): 10 s (135 k-points, light settings) and 20 s (40 k-points, spin-polarised) on 4 vCPUs (AMD EPYC).", "Our DFT code, r²SCAN single point, 3 runs (10 atoms): from 10 s (135 k-points, spin-polarised, light settings) to 14 s (400 k-points) on 16 vCPUs (AMD EPYC), summing to 35 s.", "Our DFT code, r²SCAN relaxation (10 atoms, 180 k-points, spin-polarised, 5 steps): 35 s on 16 vCPUs (AMD EPYC).", "Our DFT code, r²SCAN single point with band energies (10 atoms, 200 k-points, bands at 278 k-points): 26 s on 16 vCPUs (AMD EPYC).", "Our DFT code, r²SCAN single point with density of states (10 atoms, 100 k-points, 800-point k-mesh for the density of states): 17 s on 16 vCPUs (AMD EPYC).", "Our DFT code, r²SCAN+SOC single point with density of states (10 atoms, 100 k-points, 800-point k-mesh for the density of states): 45 s on 16 vCPUs (AMD EPYC).", "Together these used 45 vCPU-minutes."]}}